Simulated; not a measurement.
{"property": "binding energies and charge levels of a defect pair", "host": "wurtzite AlN", "formula": "AlN", "space_group": "P6_3mc", "defect": "Ge on a site of Al next to an interstitial N", "symbol": "Ge_Al–N_i", "method": "The defects' values and the gaps are calculated by DFT, and not measured. The main ones are the hybrid HSE06's, with PBE0's and r²SCAN's beside them where those were obtained. The program is the DFT code, a plane-wave PAW code, at 420 eV, with one mean-value k-point in each supercell. In every functional the cell is held at r²SCAN's lattice, and the host's sites and the distances between them are r²SCAN's. At each charge r²SCAN relaxed many starts in the small cell (sites, bonds made or broken, spins and random moves), and the best of those in the main cell. HSE06 then relaxed the best few at the charges that might be stable, with further starts where a carrier might settle on one atom. PBE0, whose gap is wider, relaxed HSE06's lowest states again. Charged cells have Kumagai and Oba's correction (Phys. Rev. B 89, 195205), by our own code, with the static permittivity. Band edges are the perfect crystal's in the same functional, a hybrid's from a coarse mesh plus r²SCAN's change to a fine one, and they aren't shifted to the measured gap. As a check of the size, r²SCAN's lowest structures were relaxed again in the large cell. There is no spin–orbit coupling, dispersion term or vibrational energy. Each run's spin is collinear and fixed. Open shells with no net spin were tried only on dangling bonds in a covalent crystal, or where some moments had turned over by themselves. Holes on separate anions were mostly tried only with parallel spins, so their net spin is undecided.", "known_error": "Against 60 measured levels of pairs, most of them in Si and none a deep one in an oxide, this method's HSE06 missed by 0.09 eV on average and by at most 0.42, so close levels or spins may be in the wrong order, and 14 of the 60 came out metastable or at or beyond a band's edge. Against 18 measured binding energies HSE06 missed by 0.21 eV on average and by at most 0.74, nearly always binding too strongly. Other functionals' values weren't checked against measurements. Levels in wide-gap oxides and nitrides are probably less sure, since they move with the share of exact exchange. The large cell moved about 95% of r²SCAN's levels and bindings by 0.09 eV or less, though it tends to move a layered host's further. Searching 61 defects again, with three times the random moves, found a lower state in HSE06 for 5 of them, by 0.2 to 0.5 eV, and at 7 of 183 stable charges.", "definitions": "The two parts are nearest neighbours of their kinds of site, and an interstitial lies beside its partner or on an atom beside it. A binding energy is the separate parts' energy less the pair's, so it's positive where they attract. At a fixed charge the parts share it in the cheapest way that their counted states allow, which may leave a hole (h⁺) or an electron (e⁻) to the crystal. At a given Fermi level each has its own stable charge, and electrons come and go at that level. A neutral defect is the lowest of its neutral state and its charged ones with their carriers given to the crystal, at the band's edge or self-trapped. Each charge has the lowest sites, shape and spin that were found for it, so a level may join states on unlike sites. Levels are thermodynamic. Stable charges, structures and unlabelled values are HSE06's. A level at or just beyond an edge is of a localised state, and may lie inside the real gap, above all where HSE06's is too narrow. Another functional's values are for the same charges, from its own valence band, and may lie outside its own gap. They're left out where no such state was obtained in it, or its lowest isn't counted. A state isn't counted if a carrier has over 30% of its weight spread on the far half of the atoms, so shallow, hydrogen-like levels are missing, and such a donor or acceptor shows as charged across the gap. Nor is one in which the host breaks down at an extreme charge, by joining its anions with more holes than the parts bring or by further atoms leaving their sites, though most that have a milder charge's shape do count, as do most pairs with v_O at +2. Such states weren't searched in full. A state's energy is its cell's less the perfect cell's, with its electrons exchanged at the valence band's top and no reservoir for its atoms. Its nearest atoms are in Å from its middle. An atom's moment is the spin in its share of the cell, which can be a neighbour's dangling bond's. A small v is a vacancy.", "notes_with_values_in_HSE06_unless_they_name_another_method": ["Some of these results are doubtful; see the notes after them."], "band_gap_eV": {"HSE06": 5.6, "PBE0": 6.32, "r2SCAN": 4.88}, "binding_energies": {"at_fixed_charge": [{"reaction": "Ge_Al(+1) + N_i(+1) → Ge_Al–N_i(+2)", "binding_eV": {"HSE06": -0.86, "PBE0": -0.86, "r2SCAN": -0.82, "r2SCAN_in_the_large_cell": -0.79}}, {"reaction": "Ge_Al(+1) + N_i(0) → Ge_Al–N_i(+1)", "binding_eV": {"HSE06": 0.02, "PBE0": 0.02, "r2SCAN": 0.04, "r2SCAN_in_the_large_cell": 0.06}}, {"reaction": "Ge_Al(+1) + N_i(-1) → Ge_Al–N_i(0)", "binding_eV": {"HSE06": 0.82, "PBE0": 0.82, "r2SCAN": 0.82, "r2SCAN_in_the_large_cell": 0.82}}, {"reaction": "Ge_Al(-1) + N_i(-1) → Ge_Al–N_i(-2)", "binding_eV": {"HSE06": 1.3, "PBE0": 1.3, "r2SCAN": 1.34, "r2SCAN_in_the_large_cell": 1.38}}, {"reaction": "Ge_Al(-1) + N_i(-3) → Ge_Al–N_i(-4)", "binding_eV": {"HSE06": 0.54, "PBE0": 0.54, "r2SCAN": 0.55, "r2SCAN_in_the_large_cell": 0.57}}], "by_fermi_level_in_HSE06": [{"fermi_level": "the valence band's top", "reaction": "Ge_Al(+1) + N_i(+3) + 2 e⁻ → Ge_Al–N_i(+2)", "binding_eV": {"HSE06": -1.48}}, {"fermi_level": "mid-gap", "reaction": "Ge_Al(+1) + N_i(-1) → Ge_Al–N_i(0)", "binding_eV": {"HSE06": 0.82}}, {"fermi_level": "the conduction band's bottom", "reaction": "Ge_Al(-1) + N_i(-3) → Ge_Al–N_i(-4)", "binding_eV": {"HSE06": 0.54}}], "between_neutral_defects_in_HSE06": {"binding_eV": {"HSE06": 3.35}, "with_their_carriers_in_the_crystal": []}}, "stable_charges_in_HSE06": [2, 1, 0, -2, -4], "charge_transition_levels": [{"transition": "(+2/+1)", "above_valence_band_eV": {"HSE06": 1.35, "PBE0": 1.72, "r2SCAN": 0.84, "r2SCAN_in_the_large_cell": 0.85}, "below_conduction_band_in_HSE06_eV": 4.25}, {"transition": "(+1/0)", "above_valence_band_eV": {"HSE06": 1.91, "PBE0": 2.29, "r2SCAN": 1.35, "r2SCAN_in_the_large_cell": 1.38}, "below_conduction_band_in_HSE06_eV": 3.68}, {"transition": "(0/-2)", "above_valence_band_eV": {"HSE06": 4.53, "PBE0": 4.91, "r2SCAN": 3.9, "r2SCAN_in_the_large_cell": 3.87}, "below_conduction_band_in_HSE06_eV": 1.07}, {"transition": "(-2/-4)", "above_valence_band_eV": {"HSE06": 5.4, "PBE0": 5.78, "r2SCAN": 4.8, "r2SCAN_in_the_large_cell": 4.83}, "below_conduction_band_in_HSE06_eV": 0.2}], "levels_of_metastable_charges_between": [{"transition": "(0/-1)", "above_valence_band_eV": {"HSE06": 4.85, "r2SCAN": 4.16}, "below_conduction_band_in_HSE06_eV": 0.75}, {"transition": "(-1/-2)", "above_valence_band_eV": {"HSE06": 4.21, "r2SCAN": 3.64}, "below_conduction_band_in_HSE06_eV": 1.39}, {"transition": "(-3/-4)", "above_valence_band_eV": {"HSE06": 4.95, "r2SCAN": 4.42}, "below_conduction_band_in_HSE06_eV": 0.65}], "parts_alone": {"Ge_Al": {"stable_charges_in_HSE06": [1, -1], "charge_transition_levels": [{"transition": "(+1/-1)", "above_valence_band_eV": {"HSE06": 4.77, "PBE0": 5.15, "r2SCAN": 4.16, "r2SCAN_in_the_large_cell": 4.16}, "below_conduction_band_in_HSE06_eV": 0.83}], "levels_of_metastable_charges_between": [{"transition": "(+1/0)", "above_valence_band_eV": {"HSE06": 5.24, "PBE0": 5.63, "r2SCAN": 4.56, "r2SCAN_in_the_large_cell": 4.56}, "below_conduction_band_in_HSE06_eV": 0.36}, {"transition": "(0/-1)", "above_valence_band_eV": {"HSE06": 4.3, "PBE0": 4.67, "r2SCAN": 3.76, "r2SCAN_in_the_large_cell": 3.75}, "below_conduction_band_in_HSE06_eV": 1.3}]}, "N_i": {"stable_charges_in_HSE06": [3, 2, 1, 0, -1, -3], "charge_transition_levels": [{"transition": "(+3/+2)", "above_valence_band_eV": {"HSE06": 0.1, "PBE0": 0.47, "r2SCAN": -0.53, "r2SCAN_in_the_large_cell": -0.49}, "below_conduction_band_in_HSE06_eV": 5.5}, {"transition": "(+2/+1)", "above_valence_band_eV": {"HSE06": 0.52, "PBE0": 0.89, "r2SCAN": -0.03, "r2SCAN_in_the_large_cell": -0.04}, "below_conduction_band_in_HSE06_eV": 5.08}, {"transition": "(+1/0)", "above_valence_band_eV": {"HSE06": 2.23, "PBE0": 2.6, "r2SCAN": 1.7, "r2SCAN_in_the_large_cell": 1.7}, "below_conduction_band_in_HSE06_eV": 3.37}, {"transition": "(0/-1)", "above_valence_band_eV": {"HSE06": 2.71, "PBE0": 3.09, "r2SCAN": 2.13, "r2SCAN_in_the_large_cell": 2.14}, "below_conduction_band_in_HSE06_eV": 2.89}, {"transition": "(-1/-3)", "above_valence_band_eV": {"HSE06": 5.01, "PBE0": 5.4, "r2SCAN": 4.4, "r2SCAN_in_the_large_cell": 4.42}, "below_conduction_band_in_HSE06_eV": 0.58}], "levels_of_metastable_charges_between": [{"transition": "(-2/-3)", "above_valence_band_eV": {"HSE06": 4.2, "r2SCAN": 3.72}, "below_conduction_band_in_HSE06_eV": 1.39}]}}, "states": [{"method": "HSE06", "charge": 4, "stable_for_fermi_levels_eV": null, "net_spin_μB": 0, "structure": "One Ge lies 0.88 Å from a 4-fold site of Al, with 4 N at 1.82 to 2.03 Å and 3 Al at 2.62 Å. One N lies 0.71 Å from a 4-fold site of N, with 1 N at 1.10 Å. Those two atoms are 2.46 Å apart. Of the host's other atoms, these have drawn apart: Al–N from 1.89 to 2.65 Å and Al–N from 1.89 to 2.64 Å.", "energy_eV": {"HSE06": -4137.693}, "of_which_Kumagai_Oba_correction_eV": 3.584}, {"method": "HSE06", "charge": 3, "stable_for_fermi_levels_eV": null, "net_spin_μB": 1, "structure": "One Ge lies 0.35 Å from a 4-fold site of Al, with 4 N at 1.82 to 1.98 Å. One N lies 0.65 Å from a 4-fold site of N, with 1 N at 1.17 Å and 1 Al at 1.92 Å. Those two atoms are 2.76 Å apart. Of the host's other atoms, these have drawn together: Al–N from 3.08 to 2.17 Å. Of the host's other atoms, these have drawn apart: Al–N from 1.90 to 2.83 Å and N–Al from 1.89 to 2.82 Å. Its largest moments, in μB, are 0.56 on N and 0.21 on N.", "energy_eV": {"HSE06": -4138.141}, "of_which_Kumagai_Oba_correction_eV": 2.063}, {"method": "HSE06", "charge": 2, "stable_for_fermi_levels_eV": [0.0, 1.35], "net_spin_μB": 2, "structure": "One Ge lies 0.30 Å from a 4-fold site of Al, with 4 N at 1.82 to 1.89 Å. One N lies 0.65 Å from a 4-fold site of N, with 1 N at 1.26 Å and 2 Al at 1.90 Å. Those two atoms are 2.66 Å apart. Of the host's other atoms, these have drawn apart: N–Al from 1.89 to 2.62 Å and N–Al from 1.89 to 2.63 Å. Its largest moments, in μB, are 0.84 on N and 0.75 on N.", "energy_eV": {"HSE06": -4138.155}, "of_which_Kumagai_Oba_correction_eV": 1.034, "nearest_atoms": ["N -1.14 -0.67 -0.14", "Ge 1.14 0.67 0.14", "N -0.25 -0.14 -0.85", "N 2.51 -0.36 -0.50", "N 0.94 2.37 -0.49", "N 0.88 0.51 1.96", "Al -0.73 -2.48 0.25", "Al -2.51 0.61 0.25"], "next_state_found": {"method": "HSE06", "higher_by_eV": {"HSE06": 0.02}, "net_spin_μB": 2, "structure": "One Ge lies 0.32 Å from a 4-fold site of Al, with 4 N at 1.83 to 1.89 Å. One N lies 0.67 Å from a 4-fold site of N, with 1 N at 1.26 Å and 2 Al at 1.91 to 1.94 Å. Those two atoms are 2.67 Å apart. Of the host's other atoms, these have drawn apart: Al–N from 1.90 to 2.71 Å and Al–N from 1.89 to 2.62 Å. Its largest moments, in μB, are 0.89 on N and 0.71 on N."}}, {"method": "HSE06", "charge": 1, "stable_for_fermi_levels_eV": [1.35, 1.91], "net_spin_μB": 1, "structure": "One Ge lies 0.30 Å from a 4-fold site of Al, with 4 N at 1.83 to 1.86 Å. One N lies 0.80 Å from a 4-fold site of N, with 1 N at 1.34 Å and 3 Al at 1.85 to 2.22 Å. Those two atoms are 2.51 Å apart. Of the host's other atoms, these have drawn apart: N–Al from 1.89 to 2.54 Å and N–Al from 1.89 to 2.56 Å. Its largest moments, in μB, are 0.56 on N and 0.26 on N.", "energy_eV": {"HSE06": -4136.807}, "of_which_Kumagai_Oba_correction_eV": 0.319, "nearest_atoms": ["N -1.08 -0.64 0.05", "Ge 1.08 0.64 -0.05", "N -0.31 -0.17 -0.93", "N 2.48 -0.40 -0.66", "N 0.90 2.36 -0.65", "Al -0.81 -2.46 0.10", "Al -2.52 0.53 0.10", "N 0.87 0.51 1.79", "Al -0.78 -0.45 2.24", "N -0.74 -2.34 1.96", "N -2.39 0.53 1.96"], "next_state_found": {"method": "HSE06", "higher_by_eV": {"HSE06": 0.07}, "net_spin_μB": 1, "structure": "One Ge lies on a 4-fold site of Al, with 4 N at 1.83 to 1.85 Å. One N lies 0.72 Å from a 4-fold site of N, with 1 N at 1.34 Å and 2 Al at 1.85 Å. Those two atoms are 2.82 Å apart. Of the host's other atoms, these have drawn apart: Al–N from 1.89 to 2.57 Å and Al–N from 1.89 to 2.60 Å. Its largest moments, in μB, are 0.57 on N and 0.25 on N."}}, {"method": "HSE06", "charge": 0, "stable_for_fermi_levels_eV": [1.91, 4.53], "net_spin_μB": 0, "structure": "One Ge lies 0.36 Å from a 4-fold site of Al, with 4 N at 1.74 to 1.88 Å. One N lies 0.93 Å from a 4-fold site of N, with 1 N at 1.45 Å, 1 Ge at 1.74 Å and 3 Al at 2.04 to 2.12 Å. Those two atoms are 1.74 Å apart.", "energy_eV": {"HSE06": -4134.892}, "of_which_Kumagai_Oba_correction_eV": 0, "nearest_atoms": ["N -0.76 -0.43 0.05", "Ge 0.76 0.43 -0.05", "N -1.52 -0.92 -1.09", "N 2.11 -0.60 -0.80", "N 0.56 2.11 -0.80", "N 0.67 0.37 1.83", "Al -1.05 -0.62 2.05", "Al -2.68 0.24 -0.19", "Al -1.13 -2.50 -0.20"], "next_state_found": {"method": "HSE06", "higher_by_eV": {"HSE06": 0.15}, "net_spin_μB": 0, "structure": "One Ge lies on a 4-fold site of Al, with 4 N at 1.76 to 1.87 Å. One N lies 0.82 Å from a 4-fold site of N, with 1 N at 1.47 Å, 1 Ge at 1.76 Å and 2 Al at 1.91 to 1.95 Å. Those two atoms are 1.76 Å apart."}}, {"method": "HSE06", "charge": -1, "stable_for_fermi_levels_eV": null, "net_spin_μB": 1, "structure": "One N lies between the sites, with 1 N at 1.47 Å, 1 Ge at 1.79 Å and 3 Al at 2.02 to 2.17 Å. One Ge lies 0.57 Å from a 4-fold site of Al, with 4 N at 1.79 to 2.03 Å. Those two atoms are 1.79 Å apart. Its largest moments, in μB, are 0.32 on Ge, 0.15 on N, 0.13 on N and 0.13 on N.", "energy_eV": {"HSE06": -4130.045}, "of_which_Kumagai_Oba_correction_eV": 0.078}, {"method": "HSE06", "charge": -2, "stable_for_fermi_levels_eV": [4.53, 5.4], "net_spin_μB": 0, "structure": "One N lies between the sites, with 1 Ge at 1.76 Å, 4 Al at 2.02 to 2.09 Å and 5 N at 2.37 to 2.53 Å. One Ge lies on a 4-fold site of Al, with 4 N at 1.76 to 1.89 Å. Those two atoms are 1.76 Å apart. Of the host's other atoms, these have drawn together: Al–N from 3.08 to 1.91 Å.", "energy_eV": {"HSE06": -4125.84}, "of_which_Kumagai_Oba_correction_eV": 0.568, "nearest_atoms": ["N -0.51 -0.30 0.65", "Ge 0.51 0.30 -0.65", "N 2.13 1.23 -0.98", "N 0.70 -1.50 -1.22", "N -0.95 1.36 -1.21", "Al 0.49 -1.31 2.09", "Al -0.89 1.09 2.09", "Al -0.90 -2.13 -0.23", "Al -2.31 0.29 -0.24", "N 0.81 0.47 2.46", "N -2.64 0.35 1.65", "N -1.03 -2.47 1.66"], "next_state_found": {"method": "HSE06", "higher_by_eV": {"HSE06": 0.07}, "net_spin_μB": 0, "structure": "One N lies between the sites, with 3 Al at 1.75 to 1.91 Å and 1 Ge at 1.84 Å. One N lies between the sites, with 4 Al at 1.78 to 2.13 Å and 1 Ge at 1.94 Å. One Ge lies on a 4-fold site of Al, with 5 N at 1.84 to 2.05 Å. A 4-fold site of N is empty, 1.00 Å from the N, 1.53 Å from the N and 1.73 Å from the Ge."}}, {"method": "HSE06", "charge": -3, "stable_for_fermi_levels_eV": null, "net_spin_μB": 1, "structure": "One N lies between the sites, with 5 Al at 1.78 to 2.13 Å. One Ge lies 0.47 Å from a 4-fold site of Al, with 4 N at 1.76 to 2.21 Å. One N lies between the sites, with 1 Ge at 1.76 Å, 3 Al at 1.93 to 1.95 Å and 1 N at 2.40 Å. A 4-fold site of N is empty, 1.45 Å from the N, 2.34 Å from the Ge and 1.07 Å from the N. Its largest moments, in μB, are 0.33 on Ge, 0.18 on N, 0.12 on N and 0.12 on N.", "energy_eV": {"HSE06": -4119.998}, "of_which_Kumagai_Oba_correction_eV": 1.307}, {"method": "HSE06", "charge": -4, "stable_for_fermi_levels_eV": [5.4, 5.6], "net_spin_μB": 0, "structure": "One N lies between the sites, with 5 Al at 1.77 to 2.18 Å. One Ge lies 0.56 Å from a 4-fold site of Al, with 3 N at 1.79 to 2.02 Å. One N lies between the sites, with 1 Ge at 1.79 Å, 3 Al at 1.94 to 1.96 Å and 1 N at 2.44 Å. A 4-fold site of N is empty, 1.37 Å from the N, 2.44 Å from the Ge and 1.17 Å from the N. Of the host's other atoms, these have drawn together: N–Al from 3.08 to 1.94 Å.", "energy_eV": {"HSE06": -4115.048}, "of_which_Kumagai_Oba_correction_eV": 2.409, "nearest_atoms": ["N 0.00 -1.57 -1.02", "Ge -0.01 1.88 0.56", "N 0.00 0.10 0.76", "Al 1.36 -1.23 0.28", "Al -1.35 -1.23 0.29", "Al 0.00 -0.50 -2.43", "Al 0.00 -0.34 2.65", "N 1.69 2.34 -0.44", "N -1.69 2.34 -0.45", "Al 1.39 -2.92 -2.01", "Al -1.40 -2.92 -2.01", "N 1.63 -3.21 -0.16", "N -1.62 -3.21 -0.14", "N -1.65 -1.27 -2.97", "N 1.65 -1.28 -2.98", "N 0.01 1.45 3.10", "N -1.59 -1.36 2.26", "N 1.60 -1.37 2.25"], "next_state_found": {"method": "HSE06", "higher_by_eV": {"HSE06": 0.58}, "net_spin_μB": 0, "structure": "One N lies between the sites, with 1 Ge at 1.84 Å, 5 Al at 1.98 to 2.37 Å and 3 N at 2.35 to 2.43 Å. One Ge lies on a 4-fold site of Al, with 3 N at 1.84 to 2.07 Å. Those two atoms are 1.84 Å apart. Of the host's other atoms, these have drawn together: Al–N from 3.08 to 1.88 Å."}}], "search": {"charges_tried": [-6, -5, -4, -3, -2, -1, 0, 1, 2, 3, 4], "r2SCAN_relaxations_in_the_small_cell": 696, "r2SCAN_relaxations_in_the_main_cell": 90, "HSE06_relaxations": 43}, "host_crystal": {"lattice": "relaxed in r²SCAN", "primitive_cell_Å": ["3.1066 0.0000 0.0000", "-1.5533 2.6904 0.0000", "0.0000 0.0000 4.9785"], "atoms_Å": ["Al 0.0000 1.7936 0.0010", "Al 1.5533 0.8968 2.4902", "N 0.0000 1.7936 1.9008", "N 1.5533 0.8968 4.3900"], "static_permittivity_in_r2SCAN_xx_yy_zz": [7.7, 7.7, 9.1], "supercells": {"small": {"atoms": 72, "nearest_image_Å": 9.6}, "main": {"atoms": 160, "nearest_image_Å": 12.4, "matrix": [[-4, 0, 0], [1, -2, 2], [2, 5, 0]], "k_point": [0.188, 0.145, 0.25]}, "large": {"atoms": 320, "nearest_image_Å": 15.9}}}, "notes_on_the_results": {"notes_with_values_in_HSE06_unless_they_name_another_method": ["Ge_Al–N_i(-4) has more of the host's atoms off their sites than at 0, so its further carriers may be held by the rearranged host as much as by the defect.", "Ge_Al–N_i(-4) fits a point charge poorly, so its correction may be off by 0.2 eV, by a rough estimate."]}, "run_times": ["search of many r²SCAN relaxations, four at a time, in the small cell, 16 runs (72 to 73 atoms): 607 to 1,780 s each on 16 vCPUs (AMD EPYC, Intel Xeon).", "r²SCAN relaxation, in the main cell, 91 runs: 26 to 318 s each on 8 vCPUs (AMD EPYC, Intel Xeon).", "HSE06 band edges, in the primitive cell (4 atoms): 8 s on 32 vCPUs (AMD EPYC).", "r²SCAN band edges, in the primitive cell, 2 runs (4 atoms): 6 to 10 s each on 32 vCPUs (AMD EPYC).", "HSE06 relaxation, in the main cell, 44 runs: 5 to 26 s each on one H100.", "r²SCAN relaxation, in the large cell: 29 s on 32 vCPUs (AMD EPYC).", "r²SCAN relaxation, in the large cell, 6 runs: 4 to 9 s each on one H100.", "PBE0 relaxation, in the main cell, 7 runs: 4 to 9 s each on one H100.", "PBE0 band edges, in the primitive cell (4 atoms): 9 s on 32 vCPUs (AMD EPYC)."]}